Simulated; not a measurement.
{"formula": "Ni3Si", "space_group": "Pm-3m", "property": "the elastic constants, and the bulk, shear and Young's moduli, in a hybrid", "method": {"name": "small strains in a hybrid, starting from the crystal as relaxed in PBE0", "program": "dft", "run_in": "PBE0", "as_run": ["The DFT code strained the relaxed crystal in PBE0. Its stresses are corrected for a coarse k-mesh by runs of r²SCAN. r²SCAN has next to no gap there, so that correction is rough. With unscreened exchange a metal's shear constants may be further off."], "in_general": "The crystal is strained slightly along each independent direction, in the hybrid that relaxed it and its own magnetic order. Each cell's atoms are relaxed on a coarse k-mesh, and r²SCAN's change of stress on a fine one corrects for that, except in a magnetic or correlated insulator, or where a strain nearly closes r²SCAN's gap. The moduli are Hill's means at 0 K. The DFT code relaxes the crystal and each strained cell's atoms, and gives the stresses. Our own scripts combine them and fit the constants."}, "caution": "Some of these results are doubtful; see the notes after them.", "values": {"bulk_modulus_in_GPa": 238, "shear_modulus_in_GPa": 114, "Young's_modulus_in_GPa": 295}, "structure": {"cell": {"a": 3.459}, "sites": [["Ni", "3c", 0, 0.5, 0.5], ["Si", "1a", 0, 0, 0]], "relaxed_in": "PBE0", "starting_structure": "a calculated one from the Materials Project"}, "notes_on_the_results": {"notes": ["The DFT code strained the relaxed crystal in PBE0. Its stresses are corrected for a coarse k-mesh by runs of r²SCAN. r²SCAN has next to no gap there, so that correction is rough. With unscreened exchange a metal's shear constants may be further off.", "Elastic constants in GPa (atoms relaxed under strains of about 2%): C₁₁ = 348, C₁₂ = 184, C₄₄ = 142.", "A polycrystal, by Hill's mean: bulk modulus 238 GPa, shear modulus 114 GPa, Young's modulus 295 GPa, Poisson's ratio 0.29.", "With 864 k-points on the coarse mesh in place of 729, the bulk and shear moduli are 239 and 113 GPa, and single strains' stiffnesses move by up to 2%.", "Held at the hybrid's lattice and not its own, and with its atoms relaxed, r²SCAN gives a bulk modulus of 246 GPa and a shear modulus of 119 GPa."], "on_the_method": {"caveats": ["With 864 k-points on the coarse mesh in place of 729, the bulk and shear moduli are 239 and 113 GPa, and single strains' stiffnesses move by up to 2%."]}}, "run_times": {"this_calculation": ["r²SCAN relaxation in a fixed cell for the elastic constants, 3 runs (4 atoms, 21×21×21 k-mesh, 1 step): 10 to 40 s each on 16 vCPUs, summing to 64 s.", "PBE0 relaxation in a fixed cell for the elastic constants, 2 runs (4 atoms, 9×9×9 k-mesh, 1 step): 43 to 59 s each on 16 vCPUs.", "r²SCAN single point for the elastic constants, 4 runs (4 atoms): from 4 s (9×9×9 k-mesh) to 4 s (864 k-points) on 4 vCPUs (AMD EPYC), summing to 16 s.", "r²SCAN single point for the elastic constants, 2 runs (4 atoms, 21×21×21 k-mesh): 8 to 24 s each on 16 vCPUs.", "PBE0 single point for the elastic constants, 2 runs (4 atoms, 864 k-points): 2.0 to 2.1 min each on 16 vCPUs (AMD EPYC).", "Together these used 2.0 vCPU-hours."]}}